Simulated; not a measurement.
{"formula": "BaAg2SiSeS3", "space_group": "P1", "property": "relaxed structure and formation energy", "method": {"name": "r²SCAN", "program": "dft", "known_error": "On compounds other than oxides and halides in our tests, it missed measured formation enthalpies by 0.06 eV per atom and volumes by 1.6% on average. Its competing phases and elements may have used one too. Put on one zero, their energies agreed within 0.13 meV per atom in nine of ten, but about one magnetic run in fifty ended in another state."}, "notes": ["A learned potential took the relaxation's first steps, and DFT finished it. No distortion of lower symmetry was looked for, except any that an order of spins or orbitals brings, so the crystal may be unstable against one.", "The hull is built from a list of measured and predicted phases of these elements, in the same method. Most of those were relaxed by a learned potential and then loosely by DFT, which in a few left the potential's cell as it was.", "In our tests the cohesive energies of 22 transition metals missed by 0.4 eV per atom on average, and a compound carries its elements' errors in proportion.", "A label such as Ag1 counts that element's sites, in the structure's order.", "The formation energy is relative to fcc Ag, bcc Ba, diamond Si, trigonal Se and orthorhombic S₈.", "Our list of phases has no other structure of this formula, so none was compared.", "r²SCAN puts Cu's and Ag's filled d levels too high, so such a compound's gap is typically 0.6 to 1.1 eV too narrow, and can close."], "structure": {"cell": {"a": 6.281, "b": 6.321, "c": 6.324, "alpha": 112.42, "beta": 115.09, "gamma": 100.22}, "sites": [["Ag", "1a", 0, 0, 0], ["Ag", "1a", 0.4065, 0.3794, 0.0031], ["Ba", "1a", 0.1975, 0.6912, 0.4895], ["Si", "1a", 0.7175, 0.2086, 0.5144], ["Se", "1a", 0.3735, 0.8588, 0.1276], ["S", "1a", 0.0491, 0.1761, 0.514], ["S", "1a", 0.6756, 0.5319, 0.5027], ["S", "1a", 0.7337, 0.2253, 0.8648]], "relaxed_in": "r²SCAN", "before_relaxation": {"source": "a calculated one from the Open Quantum Materials Database", "space_group": "P1", "cell": {"a": 6.339, "b": 6.372, "c": 6.401, "alpha": 112.13, "beta": 115.8, "gamma": 99.82}, "sites": [["Ag", "1a", 0, 0, 0], ["Ag", "1a", 0.4003, 0.3736, 0.0061], ["Ba", "1a", 0.1969, 0.6851, 0.496], ["Si", "1a", 0.7153, 0.2032, 0.5175], ["Se", "1a", 0.368, 0.8531, 0.1341], ["S", "1a", 0.0463, 0.1697, 0.5186], ["S", "1a", 0.6735, 0.5244, 0.5013], ["S", "1a", 0.7314, 0.2227, 0.8675]]}}, "values": {"formation_energy_eV_per_atom": -1.032, "energy_above_hull_meV_per_atom": 6, "cohesive_energy_eV_per_atom": 4.01, "band_gap_eV": 1.23, "gap_is_direct": false, "least_direct_gap_eV": 1.52, "density_g_per_cm3": 4.81, "volume_Å3_per_atom": 24.02, "magnetic_order": "none", "dimensions_of_bonding": 3, "is_polar": true, "nearest_neighbours_Å": {"Si–S": 2.13, "Si–Se": 2.29, "Ag–S": 2.47, "Ba–S": 3.3}, "neighbours": {"Ag1": "3 S (1 at 2.47, 1 at 2.85 and 1 at 2.86 Å), 1 Se at 2.58 Å and 1 Ag at 3.17 Å [AgS₃Se, with angles of 91 to 162°]", "Ag2": "3 S (1 at 2.51, 1 at 2.52 and 1 at 2.74 Å), 1 Se at 2.90 Å and 1 Ag at 3.17 Å [AgS₃Se, with angles of 90 to 166°]", "Ba": "6 S at 3.30 to 3.38 Å and 2 Se at 3.34 Å [BaS₆Se₂ triangular dodecahedron]", "Si": "3 S (2 at 2.13 and 1 at 2.14 Å) and 1 Se at 2.29 Å [SiS₃Se tetrahedron]", "Se": "1 Si at 2.29 Å, 2 Ag at 2.58 and 2.90 Å and 2 Ba at 3.34 Å", "S1 and S2": "1 Si at 2.13 Å, 2 Ag (1 at 2.51 to 2.52 and 1 at 2.85 to 2.86 Å) and 2 Ba at 3.30 to 3.33 Å", "S3": "1 Si at 2.14 Å, 2 Ag at 2.47 and 2.74 Å and 2 Ba at 3.33 and 3.38 Å"}, "shortest_distances_of_other_pairs_Å": {"Ag–Si": 3.67, "Ag–Ba": 3.84, "Ba–Si": 3.99}, "lowest_mixture_of_other_formulas": [{"formula": "BaAg2SiS4", "space_group": "I222", "share_of_atoms": 0.571, "formation_energy_eV_per_atom": -1.07, "structure_is_from": "OQMD"}, {"formula": "Ag8SiSe6", "space_group": "Pmn2_1", "share_of_atoms": 0.201, "formation_energy_eV_per_atom": -0.249, "structure_is_from": "Alexandria"}, {"formula": "Ba2SiSe2S2", "space_group": "P2_1/m", "share_of_atoms": 0.156, "formation_energy_eV_per_atom": -1.82, "structure_is_from": "OQMD"}, {"formula": "BaSi2S5", "space_group": "Fd-3m", "share_of_atoms": 0.071, "formation_energy_eV_per_atom": -1.283, "structure_is_by_analogy": true}], "energy_above_that_mixture_meV_per_atom": 6}, "notes_on_the_results": {"notes": ["Through its 1 Se and 3 S, each Ag shares edges with 4 Ba, and corners with 4 Ag (Ag–S/Se–Ag 133 to 137°) and 4 Si. Through its 2 Se and 6 S, Ba shares edges with 8 Ag and 2 Si, and corners with 8 Ba and 4 Si. Through its 1 Se and 3 S, Si shares edges with 2 Ba, and corners with 8 Ag and 4 Ba.", "No moments survive from a start with parallel spins.", "The band gap is indirect, from the zone-boundary point k = (0.5, 0.5, −0.5) to Γ. The least direct gap lies at the zone-boundary point k = (0.5, 0.5, −0.5). Here k is in the reciprocal axes of the conventional cell."]}, "run_times": {"relaxation_and_ground_state": ["The learned potential PET-MAD, first guess at the structure, which DFT may not use (8 atoms): 16 s on 4 vCPUs (AMD EPYC).", "r²SCAN single point (8 atoms, 4×4×4 k-mesh, spin-polarised): 20 s on 4 vCPUs (AMD EPYC).", "r²SCAN single point (8 atoms, 6×6×6 k-mesh): 12 s on 16 vCPUs (AMD EPYC).", "r²SCAN relaxation (8 atoms, 4×4×4 k-mesh, 5 steps): 9 s on 16 vCPUs (AMD EPYC).", "r²SCAN single point with band energies (8 atoms, 4×4×4 k-mesh, bands at 196 k-points): 14 s on 16 vCPUs (AMD EPYC).", "r²SCAN single point with band energies (8 atoms, 4×4×4 k-mesh, bands at 30 k-points): 18 s on 4 vCPUs (AMD EPYC).", "Together these used 13 vCPU-minutes."]}}